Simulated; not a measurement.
{"formula": "K8NbPbAs5", "space_group": "C2/c", "property": "relaxed structure and formation energy", "method": {"name": "r²SCAN+rVV10", "program": "dft"}, "notes": ["A learned potential took the relaxation's first steps, and DFT finished it. No distortion of lower symmetry was looked for, except any that an order of spins or orbitals brings, so the crystal may be unstable against one.", "The values with spin–orbit coupling rest on a further run, with no atom moved. All the others leave it out.", "The hull is built from a list of measured and predicted phases of these elements, in the same method. Most of those were relaxed by a learned potential and then loosely by DFT, which in a few left the potential's cell as it was.", "In our tests the cohesive energies of 22 transition metals missed by 0.4 eV per atom on average, and a compound carries its elements' errors in proportion.", "Without spin–orbit coupling, which lowers free atoms of Tl, Pb, Bi and Po, the cohesive energy is too high.", "A label such as K1 counts that element's sites, in the structure's order.", "The formation energy is relative to bcc K, bcc Nb, fcc Pb and grey As.", "Our list of phases has no other structure of this formula, so none was compared."], "caution": "Some of these results are doubtful; see the notes after them.", "values": {"formation_energy_eV_per_atom": -0.62, "energy_above_hull_meV_per_atom": 0, "cohesive_energy_eV_per_atom": 2.79, "band_gap_eV": 1.49, "gap_is_direct": true, "least_direct_gap_eV": 1.49, "density_g_per_cm3": 3.36, "volume_Å3_per_atom": 32.49, "magnetic_order": "none", "formation_energy_with_spin_orbit_eV_per_atom": -0.618, "band_gap_with_spin_orbit_eV": 1.47, "least_direct_gap_with_spin_orbit_eV": 1.47, "dimensions_of_bonding": 3, "is_polar": false, "nearest_neighbours_Å": {"Nb–As": 2.46, "Pb–As": 2.71, "K–As": 3.21}, "neighbours": {"K1": "4 As at 3.31 to 3.88 Å, 2 Pb at 3.52 and 3.66 Å and 5 K at 3.80 to 3.97 Å", "K2": "4 As (1 at 3.30, 2 at 3.33 and 1 at 3.39 Å) [KAs₄, with angles of 77 to 160°]", "K3": "4 As at 3.25 to 3.63 Å and 1 K at 3.57 Å [KAs₄, with angles of 92 to 119°]", "K4": "5 As at 3.35 to 3.79 Å, 2 K at 3.67 and 3.80 Å and 1 Nb at 3.79 Å [1 more As at 4.06 Å]", "K5": "4 As at 3.25 to 3.66 Å, 1 Pb at 3.45 Å and 2 K at 3.67 Å [KAs₄, with angles of 75 to 122°]", "K6": "5 As at 3.45 to 3.73 Å, 4 K at 3.45 to 3.76 Å and 1 Nb at 3.63 Å [1 more As at 4.37 Å]", "K7": "5 As at 3.21 to 3.52 Å and 2 K at 3.45 and 3.46 Å [distorted KAs₅ trigonal bipyramid]", "K8": "5 As at 3.35 to 3.84 Å, 6 K at 3.46 to 4.04 Å and 1 Nb at 3.64 Å [1 more As at 4.17 Å]", "Nb": "4 As at 2.46 to 2.55 Å [NbAs₄ tetrahedron, angles 105 to 113°]", "Pb": "3 As (1 at 2.71, 1 at 2.85 and 1 at 2.86 Å), 2 K at 3.45 and 3.52 Å and 1 Nb at 3.46 Å", "As1": "1 Pb at 2.71 Å and 7 K at 3.25 to 3.54 Å", "As2 and As4": "1 Nb at 2.53 to 2.55 Å, 1 Pb at 2.85 to 2.86 Å (Nb–As–Pb 79 to 80°) and 7 K at 3.33 to 3.88 Å", "As3": "1 Nb at 2.48 Å and 8 K at 3.35 to 3.63 Å", "As5": "1 Nb at 2.46 Å and 7 K at 3.21 to 3.73 Å"}, "lowest_mixture_of_other_formulas": [{"formula": "K7NbAs4", "space_group": "Pmn2_1", "share_of_atoms": 0.444, "formation_energy_eV_per_atom": -0.633, "structure_is_from": "the Materials Project"}, {"formula": "K9Nb2As6", "space_group": "Pc", "share_of_atoms": 0.252, "formation_energy_eV_per_atom": -0.651, "structure_is_from": "the Materials Project"}, {"formula": "K5Pb3As3", "space_group": "Pnma", "share_of_atoms": 0.244, "formation_energy_eV_per_atom": -0.487, "structure_is_from": "the Materials Project"}, {"formula": "KAs", "space_group": "P2_12_12_1", "share_of_atoms": 0.059, "formation_energy_eV_per_atom": -0.592, "structure_is_from": "the Materials Project"}], "energy_above_that_mixture_meV_per_atom": -20}, "measured": ["Measured at an unlisted temperature: a = 31.597 Å, b = 9.353 Å, c = 13.427 Å and β = 95.25° (Gascoin and Sevov, Inorganic Chemistry, 2002; COD 4318040). The relaxed volume is 1.3% smaller. In the measured cell, the relaxed fractional coordinates put every atom within 0.05 Å of its measured place.", "Measured: volume 32.93 Å³/atom (293 K, diffraction)."], "structure": {"cell": {"a": 31.476, "b": 9.311, "c": 13.365, "beta": 95.51}, "sites": [["K", "8f", 0.0192, 0.118, 0.3914], ["K", "8f", 0.0397, 0.4742, 0.1212], ["K", "8f", 0.0643, 0.171, 0.71], ["K", "8f", 0.1147, 0.4625, 0.8994], ["K", "8f", 0.1508, 0.1701, 0.4609], ["K", "8f", 0.1767, 0.0432, 0.7199], ["K", "8f", 0.224, 0.344, 0.8331], ["K", "8f", 0.2346, 0.4605, 0.5541], ["Nb", "8f", 0.157, 0.3383, 0.1825], ["Pb", "8f", 0.0899, 0.1116, 0.0353], ["As", "8f", 0.0285, 0.2592, 0.9217], ["As", "8f", 0.0934, 0.2053, 0.2391], ["As", "8f", 0.1416, 0.404, 0.6502], ["As", "8f", 0.1763, 0.2031, 0.0269], ["As", "8f", 0.2162, 0.3135, 0.3156]], "relaxed_in": "r²SCAN+rVV10", "before_relaxation": {"source": "a measured one from the Crystallography Open Database", "space_group": "C2/c", "cell": {"a": 31.597, "b": 9.353, "c": 13.427, "beta": 95.25}, "sites": [["K", "8f", 0.0193, 0.1191, 0.3911], ["K", "8f", 0.0399, 0.4751, 0.1204], ["K", "8f", 0.0641, 0.1688, 0.7094], ["K", "8f", 0.115, 0.4609, 0.899], ["K", "8f", 0.1494, 0.1693, 0.4598], ["K", "8f", 0.1765, 0.0414, 0.7184], ["K", "8f", 0.2242, 0.3446, 0.832], ["K", "8f", 0.2344, 0.4597, 0.5532], ["Nb", "8f", 0.1568, 0.3398, 0.1816], ["Pb", "8f", 0.0902, 0.1155, 0.0352], ["As", "8f", 0.0289, 0.2582, 0.9218], ["As", "8f", 0.0929, 0.2072, 0.2371], ["As", "8f", 0.1415, 0.4043, 0.649], ["As", "8f", 0.1763, 0.2039, 0.0267], ["As", "8f", 0.2156, 0.3141, 0.3142]]}}, "notes_on_the_results": {"notes": ["Through its 4 As, Nb shares an edge with 1 Pb. Through its 3 As, Pb shares an edge with 1 Nb. That count leaves out K.", "The relaxed crystal is itself among the listed phases, one from the Materials Project, and the Materials Project or the COD lists a sample in its space group.", "No moments survive from a start with parallel spins.", "The band gap is direct, at a point near k = (0.83, 0.39, 0). The valence bands are as high at the zone-boundary point k = (0.5, 0.5, 0), to within 0.01 eV. Here k is in the reciprocal axes of the conventional cell.", "Spin–orbit coupling narrows the gap in r²SCAN+rVV10 little, if at all. In our tests on such compounds of Pb, Bi or Po, that gap was typically 20 to 30% narrower than HSE06's, which may itself be too wide."], "on_the_method": {"known_error": "On compounds with a large volume per atom in our tests, it missed measured formation enthalpies by 0.06 eV per atom and volumes by 1.7% on average. Its competing phases and elements may have used any of our builds. Put on one zero, their energies agreed within 0.13 meV per atom in nine of ten, but about one magnetic run in fifty ended in another state."}}, "run_times": {"relaxation_and_ground_state": ["The learned potential PET-MAD, first guess at the structure, which DFT may not use (60 atoms): 13 s on 4 vCPUs (AMD EPYC).", "r²SCAN+rVV10 single point, 3 runs (60 atoms): from 25 s (6 k-points) to 49 s (24 k-points) on 16 vCPUs (Intel Xeon), summing to 1.9 min.", "r²SCAN+rVV10 relaxation (60 atoms, 6 k-points, 5 steps): 40 s on 16 vCPUs (Intel Xeon).", "r²SCAN+rVV10 single point with band energies, 2 runs (60 atoms, 6 k-points): 77 s (bands at 17 k-points) and 2.9 min (bands at 28 k-points) on 16 vCPUs (Intel Xeon).", "r²SCAN+rVV10+SOC single point with band energies (60 atoms, 6 k-points, bands at 11 k-points): 3.4 min on 16 vCPUs (Intel Xeon).", "Together these used 2.7 vCPU-hours."]}}